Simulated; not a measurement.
{"formula": "ZrRh7", "space_group": "Fm-3m", "property": "plasma frequency and Fermi velocity", "method": {"name": "r²SCAN", "program": "The DFT code and BoltzTraP2 26.3.1", "known_error": "In our tests on 28 metals, its plasma frequencies missed the measured ones by 13% in the median and were mostly too high, most of all in the magnets Fe and FeSn, at 1.7 and 2.6 times the measured."}, "notes": ["BoltzTraP2 interpolated the bands from 72 irreducible k-points. The sums over the Fermi surface are at 300 K, without spin–orbit coupling. The plasma frequency is Drude's, unscreened. All electrons are taken to have one mean free path λ, which isn't calculated. Correlations that make electrons heavier are left out."], "values": {"plasma_frequency_eV": 6.63, "rms_fermi_velocity_1e5_m_per_s": 5.37, "resistivity_times_mean_free_path_1e-16_ohm_m2": 6.32}, "structure": {"cell": {"a": 7.726}, "sites": [["Zr", "4a", 0, 0, 0], ["Rh", "4b", 0.5, 0.5, 0.5], ["Rh", "24d", 0, 0.25, 0.25]], "relaxed_in": "r²SCAN", "starting_structure": "a calculated one from the Alexandria database"}, "ground_state": {"method": "r²SCAN", "program": "dft", "energy_above_hull_meV_per_atom": 4, "magnetic_order": "none"}, "notes_on_the_results": {"notes": ["On their own k-mesh, these sums have 0.84 states per eV and atom at the Fermi level."]}, "run_times": {"this_property": ["r²SCAN single point with band energies, 2 runs (8 atoms, 7×7×7 k-mesh): 9 s (bands at 35 k-points) and 10 s (bands at 72 k-points) on 4 vCPUs (AMD EPYC).", "r²SCAN single point with band energies (8 atoms, 7×7×7 k-mesh, bands at 320 k-points): 9 s on 16 vCPUs (AMD EPYC).", "BoltzTraP2, band interpolation and Boltzmann transport, 2 runs (8 atoms, 14 bands): 12 s (72 irreducible k-points) and 14 s (35 irreducible k-points) on 4 vCPUs (Intel Xeon).", "Together these used 5.4 vCPU-minutes."]}}